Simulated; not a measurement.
{"formula": "AuAlSe2", "space_group": "P4_2/m", "property": "band gap under pressure", "method": {"name": "r²SCAN+rVV10, from cells of slightly less and more volume with the shape and atoms relaxed, at 0 K", "program": "dft", "known_error": "In our tests of r²SCAN on nine mostly stiff crystals without moments, the gap's dE/d ln V was on average 1.0 eV from the measured one and its dE/dP 7 meV per GPa, though a soft crystal's error per GPa can be many times that."}, "notes": ["The slopes leave out spin–orbit coupling, which can change them.", "The remaining notes are on the crystal's structure and ground state.", "The gap in r²SCAN+rVV10 is typically 20 to 30% too narrow, by our tests.", "With spin–orbit coupling a gap in r²SCAN+rVV10 is usually too narrow, so it needn't be nearer the real one than the gap without."], "caution": "The crystal's structure or ground state is in some doubt; see the notes after the results.", "structure": {"cell": {"a": 5.921, "c": 6.271}, "sites": [["Au", "2c", 0, 0.5, 0], ["Al", "2e", 0, 0, 0.25], ["Se", "4j", 0.2571, 0.18, 0]], "relaxed_in": "r²SCAN+rVV10", "starting_structure": "a calculated one from the Open Quantum Materials Database"}, "values": {"gap_slope_with_pressure_meV_per_GPa": -185, "gap_slope_with_log_volume_eV": 3.18, "least_direct_gap_slope_with_log_volume_eV": 1.77, "hydrostatic_bulk_modulus_GPa": 17.2}, "ground_state": {"method": "r²SCAN+rVV10", "program": "dft", "energy_above_hull_meV_per_atom": 66, "band_gap_eV": 2.85, "band_gap_with_spin_orbit_eV": 2.74, "magnetic_order": "none"}, "notes_on_the_results": {"notes": ["With 2% less and more volume (steps of 0.02 in ln V), and the shape and atoms relaxed, the pressure changes by +0.37 and −0.32 GPa, which is a bulk modulus of 17.2 GPa. Each 1% of volume changes a by 0.44% and c by 0.12%.", "The r²SCAN+rVV10 gap changes by −64 meV when squeezed and by +63 meV when stretched, so dE/d ln V is 3.18 eV and dE/dP is −185.1 meV per GPa.", "The least direct gap changes by −35 meV when squeezed and by +36 meV when stretched, so its dE/d ln V is 1.77 eV and its dE/dP is −103.3 meV per GPa.", "The remaining notes are on the crystal's structure and ground state.", "Another structure of this formula, one built by analogy with a form of AuAlTe₂, in space group Ibam, lies 65 meV per atom below the crystal."]}, "run_times": {"this_property": ["r²SCAN+rVV10 relaxation in a fixed cell, 5 runs (8 atoms, 200 k-points): from 5 s (1 step) to 11 s (3 steps) on 16 vCPUs, summing to 37 s.", "r²SCAN+rVV10 single point with band energies, 3 runs (8 atoms, 48 k-points, bands at 36 k-points): 15 to 16 s each on 4 vCPUs (Intel Xeon), summing to 47 s.", "Together these used 13 vCPU-minutes."]}}